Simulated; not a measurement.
{"film": "amorphous In–Ga–Zn oxide (In:Ga:Zn = 1:2:1)", "defect": "one added O", "series": "Added O atoms in amorphous In–Ga–Zn oxide (In:Ga:Zn = 1:2:1), from site to site", "method": "Plane-wave PAW DFT in our DFT code, at the one k-point (¼, ¼, ¼) and at the film's own fixed lattice. r²SCAN found the structures, with the middle of a smooth cutoff at 330 eV in the searches and then at 540 eV. HSE06, DD-PBE0 and HISS are single points at those structures, at 510 eV. DD-PBE0 has 1/ε∞ = 0.287 of exact exchange, by the film's calculated ε∞, and HISS is a double range-separated hybrid. An even number of electrons was relaxed without spin, and then tested for a lower magnetic state in r²SCAN, but in the hybrids only at a peroxide's saddles with a narrow gap. \"HSE06, relaxed\" is no single point, but has each structure converged again in HSE06. At each charge DFT relaxed starting structures about the site. Where a first round of those gave a form of the wanted sort, with an even number of electrons, a learned potential proposed more. The lowest form of that sort was taken, which needn't be the lowest in the cell. Where hops were searched, it then settled, step by step, into any lower minimum that it reaches with its charge kept, either over less than 0.2 eV or, if that minimum is no hop away, by a way no higher than its lowest hop. The film wasn't annealed about it. At −2 the added O is an oxide ion like the rest, and is taken to be the one that is left over when all O are matched to the perfect film's sites by the least movement. At 0 two O are bonded, as a peroxide. The first starts lay within about 3.5 Å of the chosen O, and were followed wherever they relaxed to. The charge −1, which has one hole within 4.2 Å of the added O, was searched from their forms. A single hole counts as trapped if two atoms have at least 0.45 of its spin in r²SCAN, by Hirshfeld's moments. r²SCAN tends to spread a hole, and to distort the film too little about it. It may find none where a hybrid would, and the hybrids' single points may bind one too weakly. That, or a missed form, would make the correlation energy U too low. So a hole was also relaxed in HSE06 directly, with the metals pushed back from one O near the defect, and the spin set there. It began from r²SCAN's lowest minimum, or from the form with no hole, and r²SCAN's starts may include its result. In \"HSE06, relaxed\", levels and comparisons between sites take the lower of the two forms, unless that hole went over 4.2 Å away. Where it's over 0.1 eV the lower, those comparisons leave out the other methods' values that involve this charge, as a film's means always do. They leave out those values in every method where HSE06's hole didn't stay at the defect, and r²SCAN's lies over 0.2 eV above one that spread or went elsewhere. A formation energy has the Fermi level at the same method's conduction edge, counts O from ½O₂ at rest, and has Kumagai and Oba's correction for a charge's images. A level (q/q′) is the Fermi level at which those charges' lowest forms tie. Unless they say otherwise, levels are counted from the same method's conduction edge in the perfect cell, with its atoms at rest, so a positive one is in the band. The valence edge is that cell's highest filled level, and a level under it means that the holes would rather be in the band. Two charges' forms may lie at different places, and what is calculated from both then includes the energy of that move. The edges are from a 2×2×2 mesh through Γ. Electrons that spread over more than a quarter of the atoms are the band's, and give no value. Atoms' charges and spins, lengths and harmonic wavenumbers are r²SCAN's, the last with all but the defect's own atoms held. A free energy adds the ideal gases, those atoms' modes and an O₂'s spin states, less the chosen O's three modes for each O of the film that those atoms include or replace, and no other change in the film's vibrations or edges. To see whether the glass itself had relaxed, each of r²SCAN's forms was undone and relaxed, which can miss a gain. A form one hop away wasn't, and may include one. It's the end of a hop that was recorded, and others may end lower. In, Ga and Zn count as bonded to O, F or N within 2.65, 2.35 and 2.5 Å, and to Cl within 0.35 more. Two anions are bonded within 2.1 Å, or 2.3 with Cl. A metal's count of O leaves out an added O₂. Its bond to O is broken or made if it passes that length by 0.15 Å on both sides. Coordinates are in Å from the middle of the defect's anions, or from the O that has most of a lone hole, as are a form's distances to the chosen site and to other forms. The film's change leaves out any atom that is added or taken out, with its bonds.", "film's_making": "The film is modelled by 8 cubic, periodic and stoichiometric cells of 171 atoms, with no surface and no hydrogen of their own. A learned potential cooled each from a melt, at 10 K/ps from 1,900 to 700 K, at no pressure. r²SCAN relaxed the cells to zero pressure, though a cube keeps a shear stress of about 1 GPa, and aged them: it put a vacancy (neutral, and +2) or a proton at each O, or a hydride beside each metal atom, relaxed, undid that and relaxed again, and kept any form that was over 0.04 eV lower with no O–O or metal–metal bond. A wider search can still find lower ones. A sputtered or ALD film isn't made so, and its structure may differ.", "known_errors": "At 30 sites of ten such defects in three compositions, r²SCAN's search was repeated with up to twice the starts and other random shakes. Of their 55 forms, 51 kept their energy within 0.05 eV. The other four differed by 0.3 to 0.5 eV (20 to 35% of r²SCAN's mean gap), two each way, so a search can miss a lower form. In cells four times as large, relaxed again in r²SCAN at the lower cutoff and with no new search, 55 formation energies moved by 0.13 eV, and 39 levels by 0.12 (root mean squares; both about 9% of that gap). Those of charged added O, of two holes and of two trapped electrons moved by up to 0.5. At the same structures, 16 r²SCAN levels differed in VASP by 0.04 eV, and 47 formation energies by 0.08 (root mean squares; 3 and 6% of that gap). From each method's conduction edge, 27 two-electron levels of added O, and of N, F or Cl in an O's place, lay on average 0.60 eV higher in r²SCAN than in the RPA with G₀W₀'s edge, and 0.42 higher in HSE06 (20 and 14% of G₀W₀'s gap). DD-PBE0's and HISS's differed from the RPA's by 2 and 4% of it (root mean squares).", "lab_check": "No energy or level of this defect in an amorphous film was compared with a measurement, so those and their trends with composition are unchecked. We found no sound measured energy of a peroxide of In, Ga or Zn. In crystals, the enthalpies of making Li₂O₂, SrO₂ and BaO₂ from their metals' oxides and O₂ were compared with measured ones, at 298 K and with r²SCAN's harmonic modes. HSE06's were too high by 0.29 eV for each added O (a root mean square; 49% of their size), which misses our bar of 0.2 eV, DD-PBE0's by 49%, HISS's by 41% and r²SCAN's by 27%. HSE06's changes between metals were off by 17% of the measured changes, within our bar of 50%. HSE06's gap of amorphous InGaZnO₄ is 21% under measured ones, and DD-PBE0's and HISS's are 8 to 9% over.", "cell": {"atoms": "In18 Ga36 Zn18 O99", "side_Å": 12.83, "film's_density_g/cm³": 5.66}, "site": "cell 3, site 150, an O that was chosen at random, apart from its cell's others", "cell's_gap_eV": {"r²SCAN": 1.67, "HSE06": 2.81, "DD-PBE0": 3.88, "HISS": 3.77, "HSE06, relaxed": 2.84}, "calculated_static_permittivity_in_the_correction": 12.2, "charges": [{"charge": "0", "starting_structures": "54", "it_is": "a peroxide ion", "bonds": ["O–O at 1.497 Å"], "its_anions": [{"atom": "O", "its_metals_(and_how_many_O_each_has)": "Zn at 2.00 Å (4 O), Zn at 2.03 Å (4 O), Zn at 2.14 Å (4 O)", "Bader_charge_e": -0.77}, {"atom": "O", "its_metals_(and_how_many_O_each_has)": "Ga at 2.03 Å (6 O)", "Bader_charge_e": -0.66}], "from_the_chosen_site_Å": 3.25, "film's_change": {"furthest_move": "Ga by 0.28 Å"}, "its_own_atoms'_wavenumbers_cm⁻¹": [857, 473, 370, 319, 263, 174], "highest_filled_Kohn–Sham_level,_where_it's_over_the_valence_edge_and_lies_at_the_defect,_from_the_conduction_edge_eV": {"r²SCAN": -1.31, "HSE06": -2.52, "DD-PBE0": -3.62, "HISS": -3.61, "HSE06, relaxed": -2.43}, "to_add_for_a_free_energy_eV": {"against": "0.2 bar of O₂"}}, {"charge": "−1", "starting_structures": "17, of which 15 trapped their charge on other atoms", "its_anions": [{"atom": "O", "its_metals_(and_how_many_O_each_has)": "Ga at 1.87 Å (5 O), Ga at 1.98 Å (5 O)", "Bader_charge_e": -0.91, "spin": 0.67}], "atoms_with_at_least_0.1_of_the_hole's_spin": [{"atom": "O", "its_metals_(and_how_many_O_each_has)": "Ga at 1.87 Å (5 O), Ga at 1.98 Å (5 O)", "Bader_charge_e": -0.91, "spin": 0.67, "is_the_defect's_own_atom": true}, {"atom": "O", "its_metals_(and_how_many_O_each_has)": "Ga at 1.88 Å (5 O), Ga at 1.90 Å (4 O), In at 2.27 Å (5 O), Zn at 2.41 Å (6 O)", "Bader_charge_e": -1.27, "spin": 0.14, "from_the_first_Å": 2.38, "is_the_defect's_own_atom": false}, {"atom": "O", "Bader_charge_e": -1.26, "spin": 0.13, "from_the_first_Å": 2.38, "is_the_defect's_own_atom": false}], "from_the_chosen_site_Å": 4.57, "film's_change": {"furthest_move": "O by 1.11 Å", "move_over_0.5_Å": "1 O", "bonds_made": "1 Zn–O"}, "of_which_the_images'_correction_in_r²SCAN_eV": 0.11, "the_hole_as_it_relaxed_in_HSE06_directly,_with_that_method's_lengths_and_spins": {"its_anions": [{"atom": "O", "its_metals_(and_how_many_O_each_has)": "Ga at 1.83 Å (4 O), Ga at 1.94 Å (6 O), Zn at 2.33 Å (4 O)", "spin": 0.38}], "atoms_with_at_least_0.1_of_the_hole's_spin": [{"atom": "O", "its_metals_(and_how_many_O_each_has)": "Ga at 1.90 Å (4 O), Ga at 1.90 Å (4 O), Ga at 2.20 Å (6 O)", "is_the_defect's_own_atom": false}, {"atom": "O", "its_metals_(and_how_many_O_each_has)": "Ga at 1.83 Å (4 O), Ga at 1.94 Å (6 O), Zn at 2.33 Å (4 O)", "spin": 0.38, "from_the_first_Å": 2.16, "is_the_defect's_own_atom": true}], "from_the_chosen_site_Å": 6.72, "from_the_other_charges'_forms_Å": {"0": 4.2, "−2": 0.4}, "film's_change": {"furthest_move": "O by 1.06 Å", "move_over_0.5_Å": "3 O, 1 Ga and 1 Zn", "bonds_broken": "2 In–O and 2 Ga–O", "bonds_made": "1 Ga–O and 2 Zn–O"}}}, {"charge": "−2", "starting_structures": "39", "it_is": "an oxide ion", "its_anions": [{"atom": "O", "its_metals_(and_how_many_O_each_has)": "Ga at 1.81 Å (4 O), Ga at 1.92 Å (6 O), Zn at 1.97 Å (4 O), Zn at 2.45 Å (5 O)", "Bader_charge_e": -1.33}], "from_the_chosen_site_Å": 7.01, "film's_change": {"furthest_move": "O by 1.08 Å", "move_over_0.5_Å": "3 O, 1 Ga and 1 Zn", "bonds_broken": "2 In–O and 2 Ga–O", "bonds_made": "1 Ga–O and 2 Zn–O"}, "its_own_atoms'_wavenumbers_cm⁻¹": [698, 513, 362], "of_which_the_images'_correction_in_r²SCAN_eV": 0.33, "to_add_for_a_free_energy_eV": {"against": "0.2 bar of O₂", "100 °C": 0.41}}], "between_the_charges'_forms_in_r²SCAN_Å": {"0 and −1": 2.9, "0 and −2": 4.5, "−1 and −2": 2.9}, "levels_from_the_conduction_edge_eV": {"(0/−2)": {"HSE06, relaxed": -1.25}, "(0/−1)": {"HSE06, relaxed": -0.55}, "(−1/−2)": {"HSE06, relaxed": -1.94}}, "those_levels_over_the_valence_edge_eV": {"(0/−2)": {"HSE06, relaxed": 1.6}, "(0/−1)": {"HSE06, relaxed": 2.29}, "(−1/−2)": {"HSE06, relaxed": 0.9}}, "correlation_energy_U,_the_second_electron's_level_less_the_first's_eV": {"HSE06, relaxed": -1.39}, "stablest_of_these_charges_at_the_conduction_edge,_before_any_hop": {"r²SCAN": "−2", "HSE06": "−2", "DD-PBE0": "−2", "HISS": "−2", "HSE06, relaxed": "−2"}, "those_methods_agree_on_it": true, "notes": ["At charge −2, this is the form into which it settled while its hops were searched, 0.24 eV under the first search's lowest in r²SCAN.", "At charge −2, the film doesn't go back once the defect is undone, but in r²SCAN stays 0.10 eV over where it began.", "At charge −1, r²SCAN's search also reached a form that is 0.38 eV lower, but isn't counted, as it traps its charge on other atoms."], "note_on_the_runs": "A run of rough relaxations has up to four, with the time of all and the steps of the longest.", "run_times": ["rough r²SCAN relaxations of a search, in our DFT code, 47 runs (171 to 172 atoms): 83 to 2,963 s each on 4 vCPUs (AMD EPYC, AMD EPYC 9755, Intel Xeon).", "relaxations with a learned potential, and not DFT, 2 runs (172 atoms): 6 s each on one shared H100.", "r²SCAN relaxation and single point, in our DFT code, 6 runs (171 to 172 atoms): 132 to 521 s each on 8 vCPUs (AMD EPYC, Intel Xeon).", "single points in HSE06, DD-PBE0, HISS, with the search for lower states, in our DFT code, 5 runs (172 atoms): 49 to 114 s each on one H100.", "HSE06 relaxation and single point, in our DFT code, 7 runs (172 atoms): 23 to 78 s each on one H100.", "r²SCAN force constants by finite differences, in our DFT code, 4 runs (171 to 172 atoms): 220 to 550 s each on 8 vCPUs (AMD EPYC, Intel Xeon).", "rough r²SCAN relaxations of a search, in our DFT code, 2 runs (171 to 172 atoms): 50 to 92 s each on 8 vCPUs (AMD EPYC).", "the molecule O₂ in each method, in our DFT code (2 atoms): 88 s on one H200.", "r²SCAN relaxation and single point, in our DFT code (171 atoms): 15 s on one H200.", "single points in HSE06, DD-PBE0, HISS, with the search for lower states, in our DFT code (171 atoms): 42 s on one H200.", "HSE06 relaxation and single point, in our DFT code (171 atoms): 29 s on one H200.", "single points in r²SCAN, HSE06, DD-PBE0, HISS, with the search for lower states, in our DFT code (171 atoms): 118 s on one H200.", "single points in HSE06, with the search for lower states, in our DFT code (171 atoms): 37 s on one H200."]}